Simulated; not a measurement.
{"formula": "Li4Tb3ErTe8", "space_group": "R-3m", "property": "relaxed structure and formation energy", "method": {"name": "r²SCAN+rVV10", "program": "our DFT code"}, "notes": ["A learned potential took the relaxation's first steps, and DFT finished it. No distortion of lower symmetry was looked for, except any that an order of spins or orbitals brings, so the crystal may be unstable against one.", "The values with spin–orbit coupling rest on a further run, with no atom moved. All the others leave it out. In our tests on six compounds, our DFT code and VASP differed by 0.01 eV per atom on average in the coupling's effect on the formation energy.", "The hull is built from a list of measured and predicted phases of these elements, in the same method. Most of those were relaxed by a learned potential and then loosely by DFT, which in a few left the potential's cell as it was.", "A label such as Li1 counts that element's sites, in the structure's order.", "The formation energy is relative to bcc Li, hcp Tb (taken without spin, though weak 5d moments would lower that metal by about 20 meV per atom in r²SCAN with 4f frozen), hcp Er (taken without spin, though weak 5d moments would lower that metal by about 20 meV per atom in r²SCAN with 4f frozen) and trigonal Te.", "Our list of phases has no other structure of this formula, so none was compared.", "Tb and Er are calculated as trivalent, with their 4f electrons held in the core, so those moments and levels are left out. Their PAW files are pslibrary's, regenerated with an added f projector that was set by agreement with VASP.", "Holding 4f in the core leaves false steps in formation energy from one lanthanide to the next. The energy above the hull mostly cancels these steps. A frozen 4f shell overstates the lanthanides' contraction. In our r²SCAN tests against measured cells, insulators' volumes were typically 2% too large with Pr or Nd and 1 to 2% too small with Dy to Tm, against 0.5% too large with Y, La or Lu.", "Without spin–orbit coupling, a narrow gap in r²SCAN+rVV10 of a compound of Sb, Te, Hg or Tl can be too wide as well as too narrow.", "With spin–orbit coupling a gap in r²SCAN+rVV10 is usually too narrow, so it needn't be nearer the real one than the gap without.", "Its values with spin–orbit coupling are our DFT code's without it, plus the changes that VASP finds in r²SCAN, since our DFT code can't add it with our PAW files that hold 4f electrons in the core."], "caution": "Some of these results are doubtful; see the notes after them.", "values": {"formation_energy_eV_per_atom": -1.525, "energy_above_hull_meV_per_atom": 0, "band_gap_eV": 1.19, "density_g_per_cm3": 6.2, "volume_Å3_per_atom": 28.34, "magnetic_order_without_4f_moments": "none", "formation_energy_with_spin_orbit_eV_per_atom": -1.511, "band_gap_with_spin_orbit_eV": 0.9, "dimensions_of_bonding": 3, "is_polar": false, "nearest_neighbours_Å": {"Li–Te": 3.02, "Er–Te": 3.05, "Tb–Te": 3.07}, "neighbours": {"Li1": "6 Te at 3.05 Å [LiTe₆ octahedron]", "Li2": "6 Te at 3.02 Å [LiTe₆ octahedron]", "Tb": "6 Te (2 at 3.07 and 4 at 3.08 Å) [TbTe₆ octahedron]", "Er": "6 Te at 3.05 Å [ErTe₆ octahedron]", "Te1": "3 Li at 3.02 Å and 3 Tb at 3.07 Å", "Te2": "3 Li (2 at 3.02 and 1 at 3.05 Å), 1 Er at 3.05 Å and 2 Tb at 3.08 Å"}, "lowest_mixture_of_other_formulas": [{"formula": "LiTbTe2", "space_group": "R-3m", "share_of_atoms": 0.75, "formation_energy_eV_per_atom": -1.53, "structure_is_by_analogy": true}, {"formula": "LiErTe2", "space_group": "R-3m", "share_of_atoms": 0.25, "formation_energy_eV_per_atom": -1.51, "structure_is_by_analogy": true}], "energy_above_that_mixture_meV_per_atom": 0}, "structure": {"cell": {"a": 8.639, "c": 21.05}, "sites": [["Li", "3a", 0, 0, 0], ["Li", "9e", 0.5, 0, 0], ["Tb", "9d", 0.5, 0, 0.5], ["Er", "3b", 0, 0, 0.5], ["Te", "6c", 0, 0, 0.252], ["Te", "18h", 0.1653, 0.8347, 0.5848]], "relaxed_in": "r²SCAN+rVV10", "before_relaxation": {"source": "a calculated one from the Alexandria database", "space_group": "R-3m", "cell": {"a": 8.693, "c": 21.195}, "sites": [["Li", "3a", 0, 0, 0], ["Li", "9e", 0.5, 0, 0], ["Tb", "9d", 0.5, 0, 0.5], ["Er", "3b", 0, 0, 0.5], ["Te", "6c", 0, 0, 0.2521], ["Te", "18h", 0.1654, 0.8346, 0.585]]}}, "notes_on_the_results": {"notes": ["Through its 6 Te, Li1 shares edges with 6 Li and 6 Tb, and corners with 6 Er. Through its 6 Te, Li2 shares edges with 6 Li, 4 Tb and 2 Er, and corners with 6 Tb. Through its 6 Te, Tb shares edges with 6 Li, 4 Tb and 2 Er, and corners with 6 Li. Through its 6 Te, Er shares edges with 6 Li and 6 Tb, and corners with 6 Li.", "No moments survive from a start with parallel spins.", "Whether the band gap is direct is left open, since the calculated cell is nearly 4 copies of a smaller one, whose bands it folds together.", "In VASP's r²SCAN, the gap with spin–orbit coupling is 0.94 eV, against 1.23 eV without it. Its band edges weren't searched for again with spin–orbit coupling, so its gap with that may be too wide."], "on_the_method": {"known_error": "On compounds with a large volume per atom in our tests, it missed measured formation enthalpies by 0.06 eV per atom and volumes by 1.7% on average. Its competing phases and elements may have used any of our builds. Put on one zero, their energies agreed within 0.13 meV per atom in nine of ten, but about one magnetic run in fifty ended in another state."}}, "run_times": {"relaxation_and_ground_state": ["The learned potential PET-OMat, first guess at the structure, which DFT may not use (16 atoms): 7 s on 4 vCPUs (AMD EPYC).", "Our DFT code, r²SCAN+rVV10 single point, 2 runs (16 atoms): 28 s (3×3×3 k-mesh, spin-polarised) and 29 s (108 k-points) on 4 vCPUs (Intel Xeon).", "Our DFT code, r²SCAN+rVV10 relaxation (16 atoms, 3×3×3 k-mesh, 5 steps): 8 s on 16 vCPUs (Intel Xeon).", "Our DFT code, r²SCAN+rVV10 single point with band energies (16 atoms, 3×3×3 k-mesh, bands at 35 k-points): 13 s on 16 vCPUs (Intel Xeon).", "Our DFT code, r²SCAN+rVV10 single point with band energies (16 atoms, 3×3×3 k-mesh, bands at 3 k-points): 16 s on 4 vCPUs (Intel Xeon)."]}}